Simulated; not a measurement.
{"formula": "ScZr2Ni9", "space_group": "R-3m", "property": "electric field gradients and quadrupole couplings", "method": {"name": "r²SCAN", "program": "our DFT code", "known_error": "In our tests on 74 crystals, none a known magnet or with a U, 83 quadrupole couplings lay typically 10% from the measured ones, but small ones can be far off, and in four salts with nearly degenerate d orbitals Fe's Mössbauer splittings were mostly 1.6 to 3 times too large."}, "notes": ["The gradients are for atoms at rest. Vzz is the tensor's principal value of largest size. A coupling is the size of eQVzz/h, for the isotope's tabulated quadrupole moment Q (Stone, IAEA, INDC(NDS)-0833, 2021). A site's number counts its element's sites in the structure's order.", "The gradients are those of the magnetic state, whose order, uneven filling of the orbitals or slight distortion can give a site a gradient or an asymmetry that the structure's symmetry forbids. Where it makes a site's atoms differ, the largest is given. An NQR line leaves out the hyperfine field of that order, which would split it."], "caution": "Some of these results are doubtful; see the notes after them.", "values": {"sites": {"Sc": {"Vzz_1e21_V_per_m2": 3.05, "asymmetry": 0.0, "Vzz_axis": "along c", "isotope": "45Sc", "quadrupole_coupling_size_MHz": 16.2, "highest_NQR_line_MHz": 3.48}, "Zr": {"Vzz_1e21_V_per_m2": 1.85, "asymmetry": 0.0, "isotope": "91Zr", "quadrupole_coupling_size_MHz": 7.87, "highest_NQR_line_MHz": 2.36}, "Ni1": {"Vzz_1e21_V_per_m2": -2.65, "asymmetry": 0.0, "isotope": "61Ni", "quadrupole_coupling_size_MHz": 10.4, "highest_NQR_line_MHz": 5.2}, "Ni2": {"Vzz_1e21_V_per_m2": 1.06, "asymmetry": 0.0, "isotope": "61Ni", "quadrupole_coupling_size_MHz": 4.16, "highest_NQR_line_MHz": 2.08}, "Ni3": {"Vzz_1e21_V_per_m2": -4.08, "asymmetry": 0.44, "isotope": "61Ni", "quadrupole_coupling_size_MHz": 16.0, "highest_NQR_line_MHz": 8.25}}}, "structure": {"cell": {"a": 4.791, "c": 23.595}, "sites": [["Sc", "3a", 0, 0, 0], ["Zr", "6c", 0, 0, 0.1373], ["Ni", "3b", 0, 0, 0.5], ["Ni", "6c", 0, 0, 0.3337], ["Ni", "18h", 0.1648, 0.8352, 0.2495]], "relaxed_in": "r²SCAN", "starting_structure": "a calculated one from the Alexandria database"}, "ground_state": {"method": "r²SCAN", "program": "our DFT code", "energy_above_hull_meV_per_atom": 52, "magnetic_order": "ferromagnetic", "kind_of_order_is_decided_in_this_method": false}, "notes_on_the_results": {"notes": ["The gradient at Ni1, Ni2 and Ni3 is less sure than the known error says. In our repeats of gradients over 0.3 × 10²¹ V/m² that passed our other checks, our DFT code's and VASP's sizes differed by over a quarter at 17 of 48 sites of Ni and 12 of 44 of Ir, against 4% of all others.", "At Zr, Ni1, Ni2 and Ni3, a coarser mesh of k-points may change the gradient by up to a quarter, or by 0.04 × 10²¹ V/m² where it is small.", "The remaining notes are on the crystal's structure and ground state.", "Another structure of this formula, one from Alexandria in space group P4/mmm, lies 25 meV per atom below the crystal.", "The magnetic order is undecided, since the lowest states are too close to rank with confidence. DFT often gives a metal weak moments that the real one lacks, so this one's may not be real."]}, "run_times": {"this_property": ["Our DFT code, r²SCAN single point with electric field gradients, 2 runs (12 atoms, spin-polarised): 97 s (1,323 k-points) and 97 s (784 k-points) on 16 vCPUs (Intel Xeon)."]}}